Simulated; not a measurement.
{"formula": "TiAl", "space_group": "P4/mmm", "property": "dilute substitutional solute", "of": {"solute": "As"}, "method": {"name": "r²SCAN supercell, relaxed in a fixed cell and corrected for its strain", "program": "dft", "known_error": "In pure non-magnetic metals, plain r²SCAN missed 22 measured heats of solution by 0.13 eV on average and up to 0.5, 32 changes of volume by 0.6 Å³ and up to 3.8, with transition metals' the worst, and 18 bindings with a vacancy by 0.07 eV and up to 0.2, and all three heats at saturation were 0.3 to 0.7 eV too high; no compound was checked; no magnet was checked in this functional."}, "notes": ["One atom of As took the place of one of Al or Ti in an antiferromagnetic supercell of 48 atoms that repeats every 9.4 Å, and the atoms were relaxed in the fixed cell. Each of two unlike sites was calculated.", "No site between the atoms was calculated. Each relaxation kept its starting symmetry, so a lower form with less would have been missed. Zero-point motion and the entropy of vibrations are left out."], "caution": "Some of these results are doubtful; see the notes after them.", "structure": {"cell": {"a": 2.81, "c": 4.075}, "sites": [["Ti", "1a", 0, 0, 0], ["Al", "1d", 0.5, 0.5, 0.5]], "relaxed_in": "r²SCAN", "starting_structure": "a calculated one from the Materials Project"}, "values": {"heat_of_solution_from_its_element_eV": null, "heat_of_solution_at_saturation_eV": null, "change_of_volume_Å3_per_solute_atom": null}, "ground_state": {"method": "r²SCAN", "program": "dft", "energy_above_hull_meV_per_atom": 0, "magnetic_order": "antiferromagnetic", "kind_of_order_is_decided_in_this_method": false}, "notes_on_the_results": {"notes": ["With the As on Ti, a check fails. It changes the moments of atoms over 5.7 Å away by up to 0.6 μB, so the supercell has left the crystal's magnetic state. So the numbers below are only as calculated, and none counts as a value.", "Its heat of solution on Al is −1.15 eV, counted from black As (space group Cmce, not its usual form), so dissolving it gives off heat. That is for the growth of the host that favours the solute most, with a chemical potential, counted from the element at 0 K, of −0.74 eV for Al, in equilibrium with solid Ti₃Al from the Materials Project. It would be −0.31 eV on Ti, in the growth that favours each. So those differences aren't site preferences. In a growth in which the host is poorest in Al, the As prefers the site of Al to that of Ti by 1.07 eV. In a growth in which the host is poorest in Ti, the As prefers the site of Al to that of Ti by 0.62 eV. At saturation the heat on Al is 1.15 eV, with chemical potentials, counted from the elements at 0 K, of −2.08 eV for As and −0.52 eV for Al, in equilibrium with solid TiAl₂ from the Materials Project and solid Ti₂As from OQMD. That heat depends on how stable solid Ti₂As really is, for which only a predicted structure was used. The higher that is, the less dissolves.", "Relaxing moves the nearest atoms: 4 Al by 0.08 Å outwards on average; 8 Ti by 0.04 Å inwards on average. By the cell's stress and the host's bulk modulus, each atom of As would shrink the crystal by 2.6 Å³, or 16% of a mean atom's volume. The As has next to no moment.", "The remaining notes are on the crystal's structure and ground state.", "The magnetic order is undecided, since the lowest states are too close to rank with confidence. Only some starts reach its moments, and DFT often gives such a metal moments that the real one lacks, so this one's may not be real."]}, "run_times": {"this_property": ["Choice of a supercell: 3 s on 16 vCPUs (AMD EPYC).", "r²SCAN single point, 5 runs (spin-polarised): from 29 s (4 atoms, 2,520 k-points) to 11 min (48 atoms, 210 k-points) on 16 vCPUs (AMD EPYC), summing to 17 min.", "r²SCAN relaxation in a fixed cell, 4 runs (48 atoms, 3×3×3 k-mesh, spin-polarised): from 67 s (4 steps) to 3.1 min (6 steps) on 16 vCPUs (AMD EPYC), summing to 8.3 min.", "Together these used 6.9 vCPU-hours.", "Its runs, timed or not, include those on the perfect crystal, but not any shared ones behind its elements' energies and its competing phases."]}}